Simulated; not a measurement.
{"formula": "Ba2TmSbO6", "space_group": "Fm-3m", "property": "electric field gradients and quadrupole couplings", "method": {"name": "r²SCAN", "program": "our DFT code", "known_error": "In our tests on 74 crystals, 83 quadrupole couplings of various elements lay typically 10% from the measured ones, and within 25% four times in five, though small ones can be far off."}, "notes": ["The gradients are for atoms at rest. Vzz is the tensor's principal value of largest size. A coupling is the size of eQVzz/h, for the isotope's tabulated quadrupole moment Q (Stone, IAEA, INDC(NDS)-0833, 2021).", "Spin–orbit coupling is left out, which can move the gradients at and beside Sb. In our tests it moved some heavy elements' by next to nothing, and Bi's in Bi₂Se₃ by over half.", "Any hyperfine field from the 4f moments of Tm is left out.", "The remaining notes are on the crystal's structure and ground state.", "Tm is calculated as trivalent, with its 4f electrons held in the core, so their moment and levels are left out. Its PAW file is pslibrary's, regenerated with an added f projector that was set by agreement with VASP.", "Tm's empty 4f level may really lie below the conduction band, and narrow the gap.", "The gap in r²SCAN is usually too narrow, unless a real 4f level lies inside it.", "The ground state's values with spin–orbit coupling are our DFT code's without it, plus the changes that VASP finds in r²SCAN, since our DFT code can't add it with our PAW files that hold 4f electrons in the core."], "values": {"sites": {"Ba": {"Vzz_1e21_V_per_m2": 0.0}, "Tm": {"Vzz_1e21_V_per_m2": 0.0}, "Sb": {"Vzz_1e21_V_per_m2": 0.0}, "O": {"Vzz_1e21_V_per_m2": 6.81, "asymmetry": 0.0, "Vzz_axis": "along ⟨100⟩ (along its bonds to Sb and Tm)", "isotope": "17O", "quadrupole_coupling_size_MHz": 4.21, "highest_NQR_line_MHz": 1.26}}}, "structure": {"cell": {"a": 8.371}, "sites": [["Ba", "8c", 0.25, 0.25, 0.25], ["Tm", "4a", 0, 0, 0], ["Sb", "4b", 0.5, 0.5, 0.5], ["O", "24e", 0.2619, 0, 0]], "relaxed_in": "r²SCAN", "starting_structure": "a calculated one from the Open Quantum Materials Database"}, "ground_state": {"method": "r²SCAN", "program": "our DFT code", "energy_above_hull_meV_per_atom": 0, "magnetic_order_without_4f_moments": "none"}, "notes_on_the_results": {"notes": ["Among the atoms of O, Vzz lies along 3 different directions.", "By Löwdin's projections, O's p orbital along the axis of Vzz holds 1.56 electrons, and the two across it 1.74 each on average. These counts move charge from anions to cations, so they compare only between sites with like neighbours, and to about 0.03 electron. In our tests an imbalance of under 0.2 electron followed the gradient poorly."]}, "run_times": {"this_property": ["Our DFT code, r²SCAN single point with electric field gradients (10 atoms, 7×7×7 k-mesh): 10 s on 4 vCPUs (Intel Xeon).", "Our DFT code, r²SCAN single point (10 atoms, 7×7×7 k-mesh): 12 s on 4 vCPUs (Intel Xeon).", "Together these used 88 vCPU-seconds."]}}